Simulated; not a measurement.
{"formula": "BaTaAsO6", "space_group": "P312", "property": "refractive index and optical absorption", "method": {"name": "r²SCAN by independent particles, moved to HSE06's gap, without excitons, local fields, phonons or spin–orbit coupling", "program": "dft", "known_error": "In our tests on 54 crystals with direct gaps over 1.2 eV, it missed the refractive index measured below the gap by 3% on average, while Abbe numbers were about a quarter too high, and absorption near the edge was often only half the measured."}, "notes": ["The onsets share the error of HSE06's gap. In our tests on 35 oxides of early transition metals to which it gave over 4 eV, HSE06's gap was always wider than the measured one, mostly an edge of absorption, by 1.0 eV on average.", "The remaining notes are on the crystal's structure and ground state.", "In a wide-gap oxide of Ti, V, Nb, Ta, Mo or W, the gap in r²SCAN is typically 0 to 15% below the measured edge of absorption, by our tests."], "structure": {"cell": {"a": 5.161, "c": 5.735}, "sites": [["Ba", "1a", 0, 0, 0], ["Ta", "1d", "1/3", "2/3", 0.5], ["As", "1f", "2/3", "1/3", 0.5], ["O", "6l", 0.4017, 0.0203, 0.3137]], "relaxed_in": "r²SCAN", "starting_structure": "a calculated one from the Alexandria database"}, "values": {"refractive_index_at_long_wavelengths": 1.88, "electronic_permittivity": 3.54, "refractive_index_at_589_nm": 1.91, "refractive_index_at_589_nm_by_polarisation": {"across c": 1.94, "along c": 1.85}, "birefringence_at_long_wavelengths": 0.08, "birefringence_at_589_nm": 0.089, "abbe_number": 38, "onset_of_direct_absorption_at_1_per_μm_eV": 5.02, "onset_above_band_gap_eV": 0.91, "onset_of_direct_absorption_at_10_per_μm_eV": 5.5, "direct_absorption_at_589_nm_per_μm": 0, "efficiency_of_an_ideal_solar_cell_0.5_μm_thick_by_direct_absorption_percent": 0.0}, "ground_state": {"method": "r²SCAN", "program": "dft", "energy_above_hull_meV_per_atom": 70, "magnetic_order": "none"}, "notes_on_the_results": {"notes": ["Every transition is moved up by 1.11 eV, which makes the least direct gap 4.11 eV, as in HSE06. That is also its band gap.", "The transition across r²SCAN's least direct gap, at Γ, is weak: its Kane energy 2|p|²/m is 0.07 eV, as a mean over polarisations (0.00 across c and 0.22 along c). The first transition at that point whose mean Kane energy is 1 eV or more lies 1.41 eV higher.", "Direct absorption that is under 1 per μm, but can still matter in a thick piece, begins at the least direct gap of 4.11 eV.", "Some polarisation reaches 1 per μm at 4.98 eV, and at 5.26 eV all of them do, a spread of 0.28 eV. By axis, it is first reached at 4.98 eV across c and 5.26 eV along c.", "Up to 11 eV, the mean ε₂, smoothed, has peaks of 2.6 at 5.8 eV, 3.6 at 7.0 eV and 5.3 at 10.1 eV."]}, "run_times": {"this_property": ["HSE06 single point with band energies (9 atoms, 4×4×4 k-mesh, bands at 1 k-point): 18 s on 16 vCPUs (AMD EPYC).", "r²SCAN single point with independent-particle optics, 2 runs (9 atoms, 150 k-points): 10 s (1 k-point for the optics, 26 empty bands) and 10 min (39 empty bands) on 4 vCPUs (AMD EPYC).", "Together these used 47 vCPU-minutes."]}}